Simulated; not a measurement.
{"formula": "Pr4Bi3", "space_group": "I-43d", "property": "magnetic ground state among collinear orders", "method": {"name": "r²SCAN+rVV10", "program": "our DFT code", "known_error": "On metals with no moment on V to Ni or in an f shell in our tests, it told rightly whether a magnet has a net moment or is an antiferromagnet in 4 of 7, gave moments to 7 of 18 that have no magnetic order, and made weak magnets' moments several times too large. Its competing phases and elements may have used one too. Put on one zero, their energies agreed within 0.13 meV per atom in nine of ten, but about one magnetic run in fifty ended in another state."}, "notes": ["The moments are spins alone, and a site's is that within a sphere whose radius is about 0.4 of its atom's shortest bond.", "The values with spin–orbit coupling rest on a further run, with no atom moved and the spins started along c. All the others leave it out. That run, and the one without it on the same k-points, are VASP's in r²SCAN, since our DFT code can't add it with our PAW files that hold 4f electrons in the core. VASP's hold them there too.", "Pr is calculated as trivalent, with its 4f electrons held in the core, so their moment and levels are left out. Its PAW file is pslibrary's, regenerated with an added f projector that was set by agreement with VASP.", "The ground state's values with spin–orbit coupling are our DFT code's without it, plus the changes that VASP finds in r²SCAN, since our DFT code can't add it with our PAW files that hold 4f electrons in the core."], "caution": "Some of these results are doubtful; see the notes after them.", "values": {"magnetic_order_without_4f_moments": "ferromagnetic", "kind_of_order_is_decided_in_this_method": true, "net_moment_without_4f_moments_μB_per_formula_unit": 2.37, "magnetisation_without_4f_moments_T": 0.12, "site_moments_without_4f_moments_μB": {"Pr": 0.27, "Bi": -0.03}, "spin_polarisation_at_fermi_level_percent_without_4f_moments": -17, "with_spin_orbit": {"sizes_of_spin_moments_without_4f_moments_μB": {"Pr": 0.26}, "net_spin_moment_without_4f_moments_μB_per_formula_unit": 2.3}, "without_it_on_the_same_k_points": {"sizes_of_spin_moments_without_4f_moments_μB": {"Pr": 0.27}, "net_spin_moment_without_4f_moments_μB_per_formula_unit": 2.36}, "list_of_orders": [{"order": "parallel spins", "energy_meV_per_magnetic_atom": 0}, {"order": "no moments", "energy_meV_per_magnetic_atom": 7.4}]}, "structure": {"cell": {"a": 9.72}, "sites": [["Pr", "16c", 0.0708, 0.0708, 0.0708], ["Bi", "12a", 0.375, 0, 0.25]], "relaxed_in": "r²SCAN+rVV10", "starting_structure": "a calculated one from the Materials Project"}, "ground_state": {"method": "r²SCAN+rVV10", "program": "our DFT code", "energy_above_hull_meV_per_atom": 23}, "notes_on_the_results": {"notes": ["By their coarse meshes of k-points, the list's energies can be several meV off.", "Its only moments lie outside the 4f shells of Pr. The real crystal's order would be set by the 4f moments, which are left out.", "The polarisation is averaged over about 0.1 eV, and is negative since it favours the minority spin.", "DFT often gives a metal weak moments, outside its 4f shells, that the real one lacks, so this one's may not be real.", "This is the lowest state found from seven collinear starts. The list's distances and energies, per Pr, are from rougher runs with fewer k-points, on the structure relaxed from parallel spins. With the two compared states relaxed and with the full k-points, the best other state lies 6.9 meV per Pr higher.", "It isn't a half-metal: the minority spin has a gap of 0.39 eV, but the Fermi level lies 0.28 eV above it."]}}